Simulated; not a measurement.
{"formula": "Zn2P2S6", "space_group": "C2/m", "property": "point defect", "of": {"defect": "Se on S's site", "site": ["S", "8j", 0.2474, 0.3345, 0.2474]}, "method": {"name": "r²SCAN+rVV10 supercell at one k-point, searched from several starting structures in PBEsol, corrected for its size, and set against HSE06's band edges", "program": "VASP 6.6.1, with our DFT code for the band edges and the permittivity, and pydefect 0.10.1 for the correction"}, "notes": ["Charges from +2 to −2 were calculated, in a supercell of 50 atoms whose images lie 10.2 Å apart. There, at one mean-value k-point, away from Γ, VASP relaxed 18 defect structures with PBEsol, and then, with r²SCAN+rVV10, the best at each charge that the defect held. A relaxation stops, often at its first step in the second functional, once it is predicted to gain under 4 meV more in the first or 8 meV in the second, and that gain is counted. One that runs out of steps may have up to 50 meV left. The size correction (after Kumagai and Oba) uses a static permittivity of 5.0 to 18.0 by axis. Of two sites it is on the one that is lowest at a charge of 0, by 0.01 eV in PBEsol. Its other charges were started only there, and on another site its levels may differ.", "The remaining notes are on the crystal's structure and ground state.", "The gap in r²SCAN+rVV10 is typically 20 to 30% too narrow, by our tests."], "caution": "Some of these results are doubtful; see the notes after them.", "values": {"host_band_gap_eV": 3.18, "stable_charges": [0], "further_charges_may_be_stable": true, "transition_levels": [], "formation_energy_with_fermi_level_at_valence_band_top_eV": {"+2": 0.35, "+1": 0.34, "0": 0.07}, "formation_energy_with_fermi_level_in_mid_gap_eV": 0.07, "growth_for_these_energies": {"favours_the_defect": "most", "chemical_potentials_from_elements_at_0_K_eV": {"Se": -0.02, "S": -0.27}, "in_equilibrium_with": ["solid Zn₂P₂Se₆ (structure by analogy)"]}}, "structure": {"cell": {"a": 5.946, "b": 10.297, "c": 6.758, "beta": 106.93}, "sites": [["Zn", "4g", 0, 0.1674, 0], ["P", "4i", 0.4434, 0, 0.8303], ["S", "4i", 0.2505, 0, 0.2462], ["S", "8j", 0.2474, 0.3345, 0.2474]], "relaxed_in": "r²SCAN+rVV10", "starting_structure": "a calculated one from the Materials Project"}, "ground_state": {"method": "r²SCAN+rVV10", "program": "our DFT code", "energy_above_hull_meV_per_atom": 0, "magnetic_order": "none"}, "notes_on_the_results": {"notes": ["Aligned by the mean electrostatic potential, HSE06's valence-band top lies 0.43 eV below r²SCAN+rVV10's, and its conduction-band bottom 0.21 eV above r²SCAN+rVV10's, whose gap is 2.54 eV with the supercell's settings. Unless it is said below, a deep level stays put while those edges move, so its depth changes by that edge's shift.", "No positive state was found to be stable in the gap (though the crossing (+1/0) lies only 0.27 eV inside the valence band).", "At a charge of 0, it has 1 P at 2.18 Å and 2 Zn at 2.62 Å, where S had 1 P at 2.03 Å and 2 Zn at 2.55 Å. At a charge of −2, it has 2 Zn at 2.40 Å and 1 P at 2.47 Å, where S had 1 P at 2.03 Å and 2 Zn at 2.55 Å, and one S atom has moved 1.3 Å towards the defect's site.", "At a charge of +2 it or the atoms near it can rearrange, but the best such structure that was found misses being stable by 0.28 eV where it comes nearest: it has 1 P at 2.20 Å and 1 S at 2.35 Å, where S had 1 P at 2.03 Å, and lies 0.7 Å off the site, and one S atom has moved 0.8 Å towards the defect's site.", "The following capture's numbers are only for information, and aren't settled, since the energy of one of its two charges isn't. At a charge of −2 the defect can capture a hole from the valence-band top, which frees 2.66 eV. The atoms then move, by 12.9 amu^½ Å in mass-weighted distance, and give 1.62 eV to phonons, so the emission peaks at 1.04 eV. Of that relaxation, 0.08 eV is the correction for the cell's size, mostly for the ions' polarisation beyond it. The motion and its forces are only those within the cell. By the forces that set off that motion, the phonons' mean energy is 8 meV, and so the Huang–Rhys factor is 192. That makes the band 0.27 eV wide at half its height in the cold, and 0.68 eV at 300 K. The two states' parabolas cross 0.17 eV up, which is the classical barrier to capture without light. Any error in HSE06's gap passes into these energies. This capture is at the level (−1/−2), 2.66 eV above the valence-band top and 0.52 eV below the conduction-band bottom. That isn't among the levels above, since the state at a charge of −1 misses being stable by 0.15 eV where it comes nearest. In that state, with one unpaired electron and 83% of the atoms' spin on one P, one Se and two S, it has 1 P at 2.33 Å and 2 Zn at 2.50 Å, where S had 1 P at 2.03 Å and 2 Zn at 2.55 Å, and lies 0.3 Å off the site.", "At a charge of −1 at least one starting structure didn't settle, or rearranged the whole cell, and is left out.", "At a charge of −2, but for the move of the conduction-band bottom to HSE06's, electrons are bound hardly more deeply than in the perfect crystal, if at all, and may lie on the host. So that charge isn't counted. Whether a charge more negative than 0 is stable isn't known, since that turns on an energy that this method can't give.", "These numbers aren't settled, and are only for information. With the Fermi level at the valence-band top, the formation energy came out at 3.03 eV at a charge of −1 and 5.69 eV at −2. Counted from the valence-band top, the runs put the level (0/−2) at 2.81 eV.", "At a charge of +1, where it isn't stable, the last carriers may be the band's own, which only so small a cell holds near the defect. An electron that might trap itself beside it wasn't sought. Only the nearest neighbours are listed, so longer bonds may be left out. HSE06 often makes so wide a gap too narrow, by a few tenths of an eV or, in the widest, by over 2 eV, so levels may lie further from one edge or both than is given, and one just inside the true gap may be missed. The edges' error also passes into the formation energies of charged states, and of those with a shallow or localised carrier."], "on_the_method": {"known_error": "This sort of defect wasn't checked systematically, but donors' levels deeper than 0.1 eV were 0.4 eV from measured ones on average, and anion vacancies' 0.6 eV; formation energies were 0.5 eV off for Schottky and Frenkel pairs, nearly all in halides, and a like calculation of neutral oxygen vacancies was 0.8 eV off."}}, "run_times": {"this_property": ["Our DFT code, r²SCAN single point, 2 runs (10 atoms): 4 s (48 k-points) and 12 s (192 k-points) on 4 vCPUs.", "Our DFT code, r²SCAN single point with band energies, 3 runs (10 atoms, 48 k-points): from 10 s (bands at 54 k-points) to 14 s (bands at 119 k-points) on 4 vCPUs, summing to 37 s.", "Our DFT code, HSE06 single point with band energies (10 atoms, 48 k-points, bands at 6 k-points): 75 s on 16 vCPUs (AMD EPYC).", "Our DFT code, r²SCAN single point with band energies (10 atoms, 100 k-points, bands at 4 k-points): 10 s on 4 vCPUs (AMD EPYC).", "Our DFT code, r²SCAN DFPT Γ-point phonons, permittivity and Born charges with their ground state (10 atoms, 84 k-points, further k-points of its own for the field's response): 5 s on one H100 GPU.", "pydefect, finite-size charge corrections, 25 runs: 2 to 5 s each on 4 vCPUs (AMD EPYC), summing to 91 s.", "Its runs, timed or not, include those on the perfect crystal, and any on an element, but not those behind its hull of competing phases."]}}